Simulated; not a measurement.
{"formula": "K2YNpSe4", "space_group": "P2/m", "property": "refractive index and optical absorption", "method": {"name": "r²SCAN+rVV10 by independent particles, moved to HSE06's gap, without excitons, local fields, phonons or spin–orbit coupling", "program": "dft", "known_error": "In our test on PbTe, whose gap spin–orbit coupling nearly closes, this method falsely made it a solar cell of 28% efficiency."}, "notes": ["Spin–orbit coupling, which is left out, splits a partly filled f shell, and may change the gap and this spectrum markedly.", "The onsets share the error of HSE06's gap. We have no test on such magnets, and in our tests on four magnetic dioxides of actinides HSE06 missed the measured gap by 0.3 eV on average.", "The remaining notes are on the crystal's structure and ground state.", "A partly filled 5f shell has several states in r²SCAN, and a calculation can end in one that is up to 0.1 eV per atom above the lowest, with another gap and another ranking of the magnetic orders.", "The ground state's moments on neptunium are the spins alone, without the orbital moments that spin–orbit coupling brings. The real moments on neptunium, and their order, may be quite different, or they may vanish.", "r²SCAN puts the filled 5f levels of neptunium too high and the empty ones too low, so the real gap may be much wider than r²SCAN's.", "The ground state's two gaps alone don't show whether spin–orbit coupling has inverted the bands.", "With spin–orbit coupling a gap in r²SCAN+rVV10 is usually too narrow, unless the bands are inverted, so it needn't be nearer the real one than the gap without.", "r²SCAN+rVV10 can choose the wrong magnetic order, or give one to a crystal that really has none."], "caution": "Some of these results are doubtful; see the notes after them.", "structure": {"cell": {"a": 7.346, "b": 4.241, "c": 7.948, "beta": 107.98}, "sites": [["K", "1a", 0, 0, 0], ["K", "1e", 0.5, 0.5, 0], ["Y", "1f", 0, 0.5, 0.5], ["Np", "1g", 0.5, 0, 0.5], ["Se", "2m", 0.2307, 0, 0.7093], ["Se", "2n", 0.257, 0.5, 0.2885]], "relaxed_in": "r²SCAN+rVV10", "starting_structure": "a calculated one from the Alexandria database"}, "values": {"refractive_index_at_long_wavelengths": 2.33, "electronic_permittivity": 5.45, "refractive_index_at_589_nm": 2.59, "refractive_index_at_589_nm_by_polarisation": {"nearly perpendicular to the ab plane": 2.33, "at 4° from a": 2.69, "along b": 2.8}, "birefringence_at_long_wavelengths": 0.301, "birefringence_at_589_nm": 0.47, "abbe_number": null, "onset_of_direct_absorption_at_1_per_μm_eV": 1.61, "onset_above_band_gap_eV": 0.03, "onset_of_direct_absorption_at_10_per_μm_eV": 2.35, "direct_absorption_at_589_nm_per_μm": 6.9, "efficiency_of_an_ideal_solar_cell_0.5_μm_thick_by_direct_absorption_percent": 28.9}, "ground_state": {"method": "r²SCAN+rVV10", "program": "dft", "energy_above_hull_meV_per_atom": 3, "magnetic_order": "ferromagnetic", "kind_of_order_is_decided_in_this_method": false}, "notes_on_the_results": {"notes": ["Spin–orbit coupling takes much of r²SCAN+rVV10's gap, so this spectrum, which lacks it, may be far from the real one.", "Every transition is moved up by 0.86 eV, which makes the least direct gap 1.58 eV, as in HSE06. That is also its band gap.", "The transition across r²SCAN+rVV10's least direct gap, at Γ, is weak: its Kane energy 2|p|²/m is 0.65 eV, as a mean over polarisations. The first transition at that point whose mean Kane energy is 1 eV or more lies 1.47 eV higher.", "Some polarisation reaches 1 per μm at 1.58 eV, and at 2.18 eV all of them do, a spread of 0.60 eV. The first polarisation lies along b and the last at 3° from c, 90° apart.", "Up to 9 eV, the mean ε₂, smoothed by 0.1 eV, has peaks of 2.2 at 2.4 eV, 5.5 at 4.5 eV and 7.2 at 8.0 eV.", "Light of 589 nm lies above the direct gap, so the index there is the real part of a complex one, which we haven't tested and which can change fast with the wavelength. The mean index doesn't rise from 656 nm to 486, where it is 2.57 and 2.22, so it has no Abbe number.", "Sunlight (AM1.5G) offers 26.2 mA/cm² above the band gap of 1.58 eV, of which a film 500 nm thick on a mirror, with no reflection at its front, absorbs 24.5. With only the radiative loss of a perfect absorber with that gap, a film's efficiency would be 28.9%. That is as uncertain as the absorption near the edge.", "The shift exceeds the gap that it corrects, so the strength of the absorption near the edge is uncertain. Where that absorption is strong, the index is uncertain too, even at long wavelengths. In a magnet one shift for all transitions is crude, and those within an ion's own shell, which colour many such crystals, are missing. With Np, spin–orbit coupling could lower the edge by anything from almost nothing to about 1.2 eV, and no value from this spectrum is corrected for that. If p, d or f levels of Np form a band edge, spin–orbit coupling mixes them, which can brighten a weak or forbidden transition, though not one that parity forbids, and can shrink the spread between polarisations. r²SCAN+rVV10 misplaces the f levels of Np, so the transitions from or to them are unreliable.", "The remaining notes are on the crystal's structure and ground state.", "The magnetic order is undecided, since the lowest states are too close to rank with confidence.", "The gap depends on the order: in r²SCAN+rVV10 and on the same k-points, another state, with opposed spins and no net moment, has a gap that is 0.36 eV wider."]}, "run_times": {"this_property": ["HSE06 single point with band energies, 2 runs (8 atoms, 45 k-points, bands at 11 k-points, spin-polarised): 3.4 to 5.4 min each on 16 vCPUs.", "PBEsol+U single point, 3 runs (8 atoms, 12 k-points, spin-polarised): 11 to 61 s each on 4 vCPUs (Intel Xeon), summing to 1.7 min.", "PBEsol+U search for the lowest filling of the orbitals (8 atoms, 12 k-points, spin-polarised, light settings): 62 s on 4 vCPUs (Intel Xeon).", "r²SCAN+rVV10 single point with independent-particle optics, 2 runs (8 atoms, 240 k-points, spin-polarised): 2.0 min (1 k-point for the optics, 31 empty bands) and 7.7 min (59 empty bands, k·p interpolation between the k-points) on 16 vCPUs (Intel Xeon).", "Together these used 5.1 vCPU-hours."]}}